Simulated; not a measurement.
{"formula": "CaYb(CN2)Cl2", "space_group": "Cm", "property": "Bader charges", "method": {"name": "r²SCAN, with Bader's analysis of the density", "program": "our DFT code", "known_error": "In our tests on over 100 crystals, our DFT code's and VASP's mean charges of an element differed by 0.01 e in the median, and by about 0.3 e at most, in perchlorates, where our DFT code's match a calculation with all the electrons."}, "notes": ["A Bader charge is not an oxidation state: in a salt it's usually smaller, and in an alloy it also counts how the atoms share the space.", "Our own script averages the atoms' charges, and gives any maximum of the density on a bond between two like atoms of a non-metal or metalloid to those atoms.", "The values leave out spin–orbit coupling.", "The remaining notes are on the crystal's structure and ground state.", "r²SCAN binds trivalent Yb too weakly, by about 0.6 eV for each Yb atom beyond its usual error, and divalent YbCl₂ by 0.4, in our tests against measurement.", "r²SCAN puts ytterbium's filled 4f states too high, so the real gap may be much wider than r²SCAN's.", "With spin–orbit coupling a gap in r²SCAN is usually too narrow, so it needn't be nearer the real one than the gap without."], "structure": {"cell": {"a": 9.358, "b": 3.964, "c": 6.92, "beta": 98.38}, "sites": [["Ca", "2a", 0, 0, 0], ["Yb", "2a", 0.3717, 0, 0.5439], ["C", "2a", 0.6858, 0, 0.7711], ["N", "2a", 0.5673, 0, 0.8272], ["N", "2a", 0.8045, 0, 0.7147], ["Cl", "2a", 0.0603, 0, 0.4209], ["Cl", "2a", 0.3138, 0, 0.1268]], "relaxed_in": "r²SCAN", "starting_structure": "a calculated one from the Open Quantum Materials Database"}, "values": {"mean_charges_e": {"Ca": 1.6, "Yb": 1.63, "C": 1.74, "N": -1.67, "Cl": -0.82}, "mean_basin_volumes_Å3": {"Ca": 13.0, "Yb": 15.9, "C": 6.0, "N": 16.7, "Cl": 29.3}}, "ground_state": {"method": "r²SCAN", "program": "our DFT code", "energy_above_hull_meV_per_atom": 0, "magnetic_order": "none"}, "run_times": {"this_property": ["Our DFT code, r²SCAN single point with Bader charges (7 atoms, 320 k-points): 44 s on 4 vCPUs (Intel Xeon)."]}}